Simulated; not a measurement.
{"step": "NHNH* → NHN* + H*", "face": "Rh(211)", "about": "Part of a network of reactions for the thermal atomic layer deposition of Rh on itself. The slab was cut from the crystal at rev-vdW-DF2's lattice (a = 3.811 Å), and is 8.4 Å thick, with its lowest 50% of atoms held. It has (111) terraces three atoms wide, between (100) steps. In rev-vdW-DF2's tests of this slab with Cl, CO and an adatom, a finer k-mesh than the energies' moved an energy of adsorption by up to 0.02 eV (1.3%), a wider cell (where the site was the same) by 0.006 eV (0.4%), and more held layers by 0.03 eV (1.7%), where the percentages are of those energies' mean size. The clean slab has no moment in rev-vdW-DF2, but r²SCAN+rVV10 has a magnetic state that is 2 meV an atom lower, which isn't used.", "method": "Plane-wave PAW DFT in our DFT code. rev-vdW-DF2 made the structures and vibrations, from starts that learned potentials proposed, and r²SCAN+rVV10, optB88-vdW and RPBE are single points on those structures. optB88-vdW is close kin to rev-vdW-DF2, so their agreement shows little, and RPBE has no dispersion, so it binds large fragments too weakly. A star marks what is adsorbed. Each fragment is alone in its cell on a clean face, where a film that grows is crowded and rough. Energies are electronic, with no zero-point energy unless they say so. The slab is Rh72, with its lowest 36 atoms held, in a cell of 1.07 nm² by 25 Å, with a dipole correction. Its k-mesh is 2×2 shifted for structures and 3×3 for energies, which are extrapolated from a Gaussian smearing of 0.2 eV. Each energy had a search for lower electronic states. rev-vdW-DF2's also tested for a magnet, and the other methods have spin only where it found one. Wavenumbers are with the slab held still, so by the reduced mass the stretch of a bond to one of its atoms is too low, by up to about half where that atom is much the lighter. Reactants and products are each at their lowest found, and apart, from runs that aren't among those timed here. Free molecules and solids were relaxed in rev-vdW-DF2 too, in cells and meshes of their own, and each method has one cutoff for them and the slab. Atoms count as bonded within 1.22 times the sum of their covalent radii plus 0.1 Å, and hollows of different stacking aren't told apart.", "search": "The learned potential PET-MAD began 18 scans and 40 guesses with the bonds half made, and refined the lowest, which it also tried at 24 other places. Another learned potential climbed from 32 copies of the lowest tops. DFT tried 2 of the lowest paths, and a lower one may exist. Moves between sites and conformers are taken to be faster than the step. One calculator jumped between all these structures, which is the likely cause of any warning on its trajectory's energy.", "known_errors": ["Against 15 barriers of small molecules on Ru, Rh, Ir and NiAl, derived from measurements (three are those of functionals that match molecular beams, one of them RPBE), the mean absolute error was 0.41 eV (46% of the mean size) in rev-vdW-DF2, 0.50 (55%) in r²SCAN+rVV10, 0.35 (39%) in optB88-vdW and 0.16 (18%) in RPBE. On average rev-vdW-DF2 put the 7 from the gas 0.56 eV (77%) too low, the 5 splittings on the surface 0.29 eV (31%) too low and the 3 recombinations 0.28 eV (22%) too high. In rev-vdW-DF2, 29 differences between them of over 0.2 eV (0.87 on average) were 58% off, and 86% had the right sign. So rev-vdW-DF2 missed our pass mark (0.2 eV and 25%, with differences under 50% off and 85% right in sign). RPBE met it. Trends between faces are barely tested. No measured case had a halogen, a precursor or a large ligand, or was on Mo or a silicide.", "A random 162 steps were searched again on PET-MAD alone, about three times as hard and from another seed. In rev-vdW-DF2 its top was over 0.1 eV lower (about 14% of a typical barrier) in 24, and that much higher in 11. Only 10 of the lower ones were converged saddles that lead to the products, and those were at most 0.5 eV lower.", "As a test of the program alone, VASP made r²SCAN+rVV10 single points on the same structures for 1099 steps of smaller fragments without spin. Its barriers differed from our DFT code's by a mean 0.004 eV (0.6% of their mean size), and by at most 0.03."], "outcome": "The top is a saddle that was converged on DFT's forces, with a negative curvature along its mode. DFT relaxations from its two sides gave the structures before and after it. Those could stop at 0.05 eV/Å, so either may be a shelf and no true minimum.", "top_above_the_reactants_eV": {"rev-vdW-DF2": 1.03, "r²SCAN+rVV10": 1.1, "optB88-vdW": 1.07, "RPBE": 1.04, "range": "0.07 eV, 7% of their mean size (0.07 eV without RPBE)"}, "top_above_the_free_molecule_eV": {"rev-vdW-DF2": -1.63, "r²SCAN+rVV10": -1.92, "optB88-vdW": -1.46, "RPBE": -0.48, "range": "1.44 eV, 105% of their mean size (0.46 eV without RPBE)", "signs": "agree"}, "reaction_energy_eV": {"rev-vdW-DF2": -0.27, "r²SCAN+rVV10": -0.31, "optB88-vdW": -0.26, "RPBE": -0.3, "range": "0.05 eV, 18% of their mean size (0.05 eV without RPBE)", "signs": "agree"}, "rates": {"about": "By transition-state theory, at kT/h over the highest in free energy of the top and the two sides, with no tunnelling, diffusion or count of equivalent paths. Where two fragments meet, a constant is per site, and is to be multiplied by both coverages. The adsorbate's atoms vibrate harmonically on a rigid slab, with imaginary modes and those under 50 cm⁻¹ raised to that, which understates the entropy of what is loosely bound.", "°C": [200, 300, 400], "forward": {"rev-vdW-DF2_zero_point_change_to_the_top_eV": -0.24, "rev-vdW-DF2_prefactor_over_the_top_at_300_°C_per_s": "1.7e+13", "log10_rate_constant_per_s": {"rev-vdW-DF2": [4.7, 6.3, 7.4], "r²SCAN+rVV10": [3.9, 5.6, 6.9], "optB88-vdW": [4.2, 5.9, 7.1], "RPBE": [4.6, 6.2, 7.3], "range": [0.8, 0.7, 0.5], "range_without_RPBE": [0.8, 0.7, 0.5]}}, "backward": {"rev-vdW-DF2_zero_point_change_to_the_top_eV": -0.07, "rev-vdW-DF2_prefactor_over_the_top_at_300_°C_per_s": "1.1e+13", "log10_rate_constant_per_s": {"rev-vdW-DF2": [-0.2, 2.2, 3.8], "r²SCAN+rVV10": [-1.4, 1.2, 3.0], "optB88-vdW": [-0.5, 1.9, 3.6], "RPBE": [-0.5, 1.9, 3.6], "range": [1.2, 1.0, 0.8], "range_without_RPBE": [1.2, 1.0, 0.8]}}, "from_the_gas": {"about": "Of an ideal gas that is trapped at every collision, and then either leaves or takes this step, on 15 sites a nm².", "collisions_per_site_and_s_at_10_Pa": [15000.0, 13000.0, 12000.0], "log10_chance_per_collision": {"rev-vdW-DF2": [0.0, 0.0, 0.0], "r²SCAN+rVV10": [0.0, 0.0, 0.0], "optB88-vdW": [0.0, 0.0, 0.0], "RPBE": [0.0, 0.0, -0.2], "range": [0.0, 0.0, 0.2], "range_without_RPBE": [0.0, 0.0, 0.0]}}}, "in_rev-vdW-DF2": {"apart": {"NHNH*": "N to 2 Rh (×2)", "H*": "H to 2 Rh", "NHN*": "N to 3 Rh; N to 2 Rh"}, "along_the_path": {"before": {"eV_against_the_top_on_the_structures_mesh": -1.02, "parting_N3–H4_Å": 1.03, "bonded": "N to 2 Rh (×2)"}, "top": {"eV_against_the_top_on_the_structures_mesh": 0.0, "parting_N3–H4_Å": 1.46, "bonded": "N to 2 Rh (×2); H to 1 Rh"}, "after": {"eV_against_the_top_on_the_structures_mesh": -0.78, "parting_N3–H4_Å": 3.18, "bonded": "N to 2 Rh (×2); H to 3 Rh"}}, "at_the_top": {"bonds_to_the_slab_Å": {"N1–Rh(s)": [2.04, 2.06], "N3–Rh(s)": [2.07, 2.09], "H4–Rh(s)": [1.82]}, "own_bonds_Å": {"N1–H2": 1.03, "N1–N3": 1.38}, "bader_charge_e": -0.54, "bader_charges_e": {"N1": -0.59, "H2": 0.4, "N3": -0.47, "H4": 0.12}, "work_function_eV": {"clean": 5.15, "with_it": 4.98}, "d_band_centre_of_the_bonded_atoms_when_clean_eV": -1.76, "largest_move_of_a_slab_atom_Å": 0.1, "wavenumbers_cm-1": "1192i 263 274 375 407 510 652 729 939 981 1240 3283", "structure_Å": "N1 0.00 0.00 0.59; H2 0.67 0.13 1.36; N3 -0.99 0.96 0.61; H4 -0.25 2.20 0.46; Rh(s) 0.83 -0.03 -1.30; Rh(s) -0.67 -1.84 0.02; Rh(s) -1.28 1.66 -1.34; Rh(s) -2.71 -0.05 0.04; Rh(s) 1.15 2.57 -0.65"}}, "notes": ["No barrier was sought between the gas and its adsorbed state."], "run_times": ["a search for a fragment's poses with the learned potential PET-MAD (76 atoms): 127 s on 16 vCPUs (Intel Xeon).", "a search for a step's saddles with the learned potential PET-MAD (76 atoms): 1,069 s on 16 vCPUs (AMD EPYC).", "rev-vdW-DF2 search for a saddle and its ends in our DFT code, with the learned potential PET-MAD choosing the steps (76 atoms): 873 s on 16 vCPUs (AMD EPYC).", "rev-vdW-DF2 relaxation of a slab in our DFT code (72 atoms): 34 s on 16 vCPUs (AMD EPYC).", "rev-vdW-DF2 single point on a slab in our DFT code, with a search for lower electronic states, 3 runs (72 to 76 atoms): 25 to 363 s each on 16 vCPUs (AMD EPYC).", "r²SCAN+rVV10 single point on a slab in our DFT code, with a search for lower electronic states, 2 runs (72 to 76 atoms): 122 to 137 s each on 16 vCPUs (AMD EPYC).", "optB88-vdW single point on a slab in our DFT code, with a search for lower electronic states, 2 runs (72 to 76 atoms): 38 to 150 s each on 16 vCPUs (AMD EPYC, Intel Xeon).", "RPBE single point on a slab in our DFT code, with a search for lower electronic states, 2 runs (72 to 76 atoms): 29 to 39 s each on 16 vCPUs (AMD EPYC).", "searches for saddles and their ends with a learned potential, and not DFT (76 atoms): 18 s on one shared H100.", "rev-vdW-DF2 force constants of an adsorbate by finite differences in our DFT code (76 atoms): 407 s on 16 vCPUs (AMD EPYC)."]}